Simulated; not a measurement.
{"formula": "Tb2Ni2Sn", "space_group": "P4/mbm", "property": "surface energy and work function", "of": {"face": "(1 1 0)", "terminations": ["Tb, with 2 Sn at 0.77 Å beneath it as cut", "Ni, with Tb2Ni2 at 1.23 Å beneath it as cut"]}, "method": {"name": "r²SCAN on a slab", "program": "our DFT code", "known_error": "In our r²SCAN tests, work functions were 0.2 eV too low on average and up to 0.7 (37 faces of 16 crystals), and five elements' mean surface energies within 21% of measurement; compounds' are untested."}, "notes": ["The slab has no spin, so any moment that Ni would take up at the face is left out.", "The surface stress is rough: in our test on one face of a metal, it went from 0.8 to 1.9 N/m with the mesh and the thickness.", "The cut breaks 15.8 Tb–Ni (2.81 to 2.87 Å), 10.5 Ni–Sn (2.92 Å), 10.5 Tb–Sn (3.27 Å) and 2.6 Tb–Tb (3.64 Å) bonds per nm², for the two new faces together.", "The slab's two sides differ, so its energy and stress are their means, and any pair of numbers is in the order of the terminations.", "The slab is bare and stoichiometric. A learned potential (PET-OMat) chose its cut and starting positions, from which r²SCAN relaxed it, with its middle held. A reconstruction may have been missed, and no other thickness was tried.", "The values leave out spin–orbit coupling.", "The remaining notes are on the crystal's structure and ground state.", "A real form can lie above another if it is made at high pressure or temperature. DFT can also misrank two forms, as r²SCAN puts rutile above anatase, and hcp Co above bcc.", "Tb is calculated as trivalent, with its 4f electrons held in the core, so their moment and levels are left out. Its PAW file is pslibrary's, regenerated with an added f projector that was set by agreement with VASP.", "The ground state's values with spin–orbit coupling are our DFT code's without it, plus the changes that VASP finds in r²SCAN, since our DFT code can't add it with our PAW files that hold 4f electrons in the core."], "caution": "The crystal's structure or ground state is in some doubt; see the notes after the results.", "values": {"mean_surface_energy_J_per_m2": 1.33, "work_function_eV": [3.3, 3.92], "mean_tensile_surface_stress_averaged_over_directions_N_per_m": 0.8, "outer_atoms_move_out_from_slab_middle_A": [{"Tb": -0.16}, {"Ni": -0.18}]}, "structure": {"cell": {"a": 7.328, "c": 3.673}, "sites": [["Tb", "4g", 0.1758, 0.6758, 0], ["Ni", "4h", 0.381, 0.881, 0.5], ["Sn", "2b", 0, 0, 0.5]], "relaxed_in": "r²SCAN", "starting_structure": "a calculated one from the Materials Project", "slab": {"atoms": 30, "thickness_A": 15.5, "surface_cell": {"a": 3.67, "b": 10.36, "gamma": 90.0}}}, "ground_state": {"method": "r²SCAN", "program": "our DFT code", "energy_above_hull_meV_per_atom": 21, "magnetic_order_without_4f_moments": "none"}, "notes_on_the_results": {"notes": ["Another cut of this face gives 1.37 J/m², as the mean of its two sides.", "Another cut of this face gives 1.41 J/m².", "The remaining notes are on the crystal's structure and ground state.", "Another structure of this formula, one from the Materials Project in space group Immm, lies 8 meV per atom below the crystal."]}, "run_times": {"this_property": ["The learned potential PET-OMat, first guess at the structure, which DFT may not use (10 atoms): 10 s on 4 vCPUs (Intel Xeon).", "The learned potential PET-OMat, screening and relaxations of candidate slabs, 3 runs (at most 112 atoms): from 31 s (1 face) to 2.0 min (10 faces) on 16 vCPUs (Intel Xeon), summing to 3.2 min.", "Our DFT code, r²SCAN relaxation in a fixed cell, 5 runs (cell with vacuum): from 34 s (20 atoms, 50 k-points, 5 steps) to 3.2 min (60 atoms, 20 k-points, 5 steps) on 16 vCPUs, summing to 7.5 min.", "Our DFT code, r²SCAN single point, 9 runs: from 22 s (10 atoms, 1,080 k-points) to 3.4 min (60 atoms, 45 k-points, cell with vacuum) on 16 vCPUs, summing to 9.9 min.", "Together these used 5.5 vCPU-hours.", "These runs were for 5 cuts of its faces together."]}}